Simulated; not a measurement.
{"formula": "Sr3ZnPtO6", "space_group": "R-3c", "property": "surface energy and band edges", "of": {"face": "(1 0 -1 1)", "terminations": ["O, with Sr at 0.51 Å beneath it as cut", "O, with Pt at 0.63 Å beneath it as cut"]}, "method": {"name": "r²SCAN on a slab", "program": "dft"}, "notes": ["The cut isn't flat, but goes round some atoms.", "The cut breaks 17.9 Sr–O (2.47 to 2.71 Å), 6.7 Zn–O (2.19 Å) and 4.5 Pt–O (2.03 Å) bonds per nm², for the two new faces together.", "The slab's two sides differ, so its energy and stress are their means, and any pair of numbers is in the order of the terminations.", "The slab is bare and stoichiometric. A learned potential (PET-OMat) chose its cut.", "The values leave out spin–orbit coupling.", "The remaining notes are on the crystal's structure and ground state.", "In our tests on compounds of Rh, Ir, Pd, Pt or Au with oxygen or a halogen, the gap in r²SCAN was typically 30 to 50% narrower than HSE06's, which may itself be too wide."], "caution": "Some of these results are doubtful; see the notes after them.", "values": {"mean_surface_energy_J_per_m2": null, "ionisation_energy_eV": null, "electron_affinity_eV": null}, "structure": {"cell": {"a": 9.602, "c": 11.245}, "sites": [["Sr", "18e", 0.3644, 0, 0.25], ["Zn", "6a", 0, 0, 0.25], ["Pt", "6b", 0, 0, 0], ["O", "36f", 0.0202, 0.1727, 0.3861]], "relaxed_in": "r²SCAN", "starting_structure": "a measured one from the Crystallography Open Database", "slab": {"atoms": 66, "thickness_A": 20.1, "surface_cell": {"a": 6.69, "b": 6.69, "gamma": 91.7}}}, "ground_state": {"method": "r²SCAN", "program": "dft", "energy_above_hull_meV_per_atom": 0, "magnetic_order": "none"}, "notes_on_the_results": {"notes": ["As cut, the slab has an electric field inside, from a polar cut or from charge that passes between its sides, and it wasn't relaxed. Another termination of this face needn't have one. Such a field tilts a slab's levels, and makes its energy depend on its thickness. So its figures are unreliable, and none is given as a value."], "on_the_method": {"known_error": "None applies, since it gives no value."}}, "run_times": {"this_property": ["The learned potential PET-OMat, first guess at the structure, which DFT may not use (22 atoms): 10 s on 4 vCPUs (AMD EPYC).", "The learned potential PET-OMat, screening and relaxations of candidate slabs, 3 runs (at most 128 atoms): from 81 s (1 face) to 6.7 min (12 faces) on 16 vCPUs (AMD EPYC), summing to 11 min.", "r²SCAN relaxation in a fixed cell, 6 runs (cell with vacuum): from 42 s (66 atoms, 6 k-points, 6 steps) to 3.3 min (110 atoms, 12 k-points, 7 steps) on 16 vCPUs (AMD EPYC), summing to 8.6 min.", "r²SCAN single point, 12 runs (cell with vacuum): from 18 s (66 atoms, 4 k-points) to 2.0 min (110 atoms, 15 k-points) on 16 vCPUs (AMD EPYC), summing to 11 min.", "r²SCAN single point, 5 runs (22 atoms): from 14 s (36 k-points) to 45 s (120 k-points) on 4 vCPUs (AMD EPYC), summing to 2.2 min.", "r²SCAN single point with band energies, 3 runs (cell with vacuum): from 1.9 min (110 atoms, 9 k-points, bands at 17 k-points) to 6.2 min (110 atoms, 15 k-points, bands at 14 k-points) on 16 vCPUs, summing to 11 min.", "r²SCAN single point with band energies (22 atoms, 3×3×3 k-mesh, bands at 1 k-point): 9 s on 4 vCPUs (AMD EPYC).", "HSE06 single point with band energies (22 atoms, 3×3×3 k-mesh, bands at 2 k-points): 26 s on 16 vCPUs (AMD EPYC).", "HSE06 single point, 3 runs (cell with vacuum): from 79 s (66 atoms, 4 k-points) to 3.3 min (66 atoms, 6 k-points) on 16 vCPUs (AMD EPYC), summing to 6.3 min.", "Together these used 13 vCPU-hours.", "These runs were for 4 cuts of its faces together."]}}